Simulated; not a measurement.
{"formula": "MgHf2Zr3", "space_group": "P4/mmm", "property": "plasma frequency and Fermi velocity", "method": {"name": "r²SCAN", "program": "The DFT code and BoltzTraP2 26.3.1", "known_error": "In our tests on 28 metals, its plasma frequencies missed the measured ones by 13% in the median and were mostly too high, most of all in the magnets Fe and FeSn, at 1.7 and 2.6 times the measured."}, "notes": ["BoltzTraP2 interpolated the bands from 2420 irreducible k-points. The sums over the Fermi surface are at 300 K, without spin–orbit coupling. The plasma frequency is Drude's, unscreened. All electrons are taken to have one mean free path λ, which isn't calculated. Correlations that make electrons heavier are left out."], "structure": {"cell": {"a": 3.153, "c": 13.884}, "sites": [["Mg", "1a", 0, 0, 0], ["Hf", "2g", 0, 0, 0.3337], ["Zr", "1d", 0.5, 0.5, 0.5], ["Zr", "2h", 0.5, 0.5, 0.1761]], "relaxed_in": "r²SCAN", "starting_structure": "a calculated one from the Alexandria database"}, "values": {"plasma_frequency_eV": 3.88, "rms_fermi_velocity_1e5_m_per_s": 3.59, "resistivity_times_mean_free_path_1e-16_ohm_m2": 12.8, "lowest_plasma_frequency_eV": 2.94, "highest_plasma_frequency_eV": 4.27, "resistivity_times_mean_free_path_along_best_axis_1e-16_ohm_m2": 10.3, "resistivity_times_mean_free_path_along_worst_axis_1e-16_ohm_m2": 24.6}, "ground_state": {"method": "r²SCAN", "program": "dft", "energy_above_hull_meV_per_atom": 51, "magnetic_order": "none"}, "notes_on_the_results": {"notes": ["The plasma frequency is 4.27 eV in the ab plane and 2.94 along c, with a root mean square of 3.88. On their own k-mesh, these sums have 1.03 states per eV and atom at the Fermi level.", "The resistivity times λ is 10.3 × 10⁻¹⁶ Ω m² in the ab plane and 24.6 along c, with a harmonic mean of 12.8."]}, "run_times": {"this_property": ["r²SCAN single point with band energies, 2 runs (6 atoms, 324 k-points): 16 s (bands at 70 k-points) and 16 s (bands at 156 k-points) on 4 vCPUs (AMD EPYC).", "r²SCAN single point with band energies, 7 runs (6 atoms, 324 k-points): from 9 s (bands at 387 k-points) to 26 s (bands at 2,420 k-points) on 16 vCPUs, summing to 88 s.", "BoltzTraP2, band interpolation and Boltzmann transport, 5 runs (6 atoms, 6 bands): from 3 s (70 irreducible k-points) to 36 s (2,420 irreducible k-points) on 4 vCPUs (AMD EPYC), summing to 53 s.", "Together these used 29 vCPU-minutes."]}}